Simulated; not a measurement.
{"formula": "V2O2BrCl", "space_group": "Pmm2", "property": "relaxed structure and formation energy", "method": {"name": "r²SCAN+U+rVV10 (U = 1 eV on V)", "program": "dft", "known_error": "On oxides and halides with a U in our tests, it missed measured formation enthalpies by 0.03 eV per atom and volumes by 2% on average. Its competing phases and elements may have used any of our builds. Put on one zero, their energies agreed within 0.13 meV per atom in nine of ten, but about one magnetic run in fifty ended in another state."}, "notes": ["The hull is built from a list of measured and predicted phases of these elements, in the same method. Most of those were relaxed by a learned potential and then loosely by DFT, which in a few left the potential's cell as it was.", "The energies of the metals with a U, and of O₂, F₂ and Cl₂, each have a shift that is fitted to measured formation enthalpies.", "A label such as V1 counts that element's sites, in the structure's order.", "Our list of phases has no other structure of this formula, so none was compared.", "Its gap is called direct or indirect in the zone of the magnetic cell, which is twice as large as the crystal's primitive cell and folds its bands.", "In our tests on oxides, the gap in r²SCAN with a U missed measured ones by 0.5 eV on average, and was about as often too wide as too narrow.", "r²SCAN+U+rVV10 can choose the wrong magnetic order, or give one to a crystal that really has none."], "caution": "Some of these results are doubtful; see the notes after them.", "values": {"formation_energy_eV_per_atom": -1.984, "energy_above_hull_meV_per_atom": 2, "band_gap_eV": 1.43, "gap_is_direct": false, "least_direct_gap_eV": 1.55, "density_g_per_cm3": 4.01, "volume_Å3_per_atom": 17.21, "magnetic_order": "antiferromagnetic", "kind_of_order_is_decided_in_this_method": true, "net_moment_μB_per_formula_unit": 0.0, "dimensions_of_bonding": 2, "is_polar": true, "nearest_neighbours_Å": {"V–O": 1.96, "V–Cl": 2.39, "V–Br": 2.51}, "neighbours": {"V1": "4 O (2 at 1.96 and 2 at 2.10 Å) and 2 Cl at 2.39 Å", "V2": "4 O (2 at 1.96 and 2 at 2.10 Å) and 2 Br at 2.51 Å", "O1": "4 V (2 at 1.96 and 2 at 2.10 Å)", "O2": "4 V (2 at 1.96 and 2 at 2.10 Å)", "Br": "2 V at 2.51 Å (84° apart)", "Cl": "2 V at 2.39 Å (90° apart)"}, "shortest_distances_of_other_pairs_Å": {"V–V": 3.11}, "lowest_mixture_of_other_formulas": [{"formula": "VOBr", "space_group": "Pmmn", "share_of_atoms": 0.5, "formation_energy_eV_per_atom": -1.873, "structure_is_from": "the Materials Project"}, {"formula": "VOCl", "space_group": "Pmmn", "share_of_atoms": 0.5, "formation_energy_eV_per_atom": -2.098, "structure_is_from": "the Materials Project"}], "energy_above_that_mixture_meV_per_atom": 2}, "structure": {"cell": {"a": 3.365, "b": 3.756, "c": 8.169}, "sites": [["V", "1a", 0, 0, 0], ["V", "1d", 0.5, 0.5, 0.2232], ["O", "1b", 0, 0.5, 0.0685], ["O", "1c", 0.5, 0, 0.1542], ["Br", "1b", 0, 0.5, 0.4509], ["Cl", "1c", 0.5, 0, 0.793]], "relaxed_in": "r²SCAN+U+rVV10 (U = 1 eV on V)", "before_relaxation": {"source": "a calculated one from the Open Quantum Materials Database", "space_group": "Pmm2", "cell": {"a": 3.402, "b": 3.844, "c": 8.294}, "sites": [["V", "1a", 0, 0, 0], ["V", "1d", 0.5, 0.5, 0.2213], ["O", "1b", 0, 0.5, 0.0686], ["O", "1c", 0.5, 0, 0.1536], ["Br", "1b", 0, 0.5, 0.4483], ["Cl", "1c", 0.5, 0, 0.7937]]}}, "notes_on_the_results": {"notes": ["DFT reaches this structure both by itself and after a learned potential has taken the relaxation's first steps. No distortion of lower symmetry was looked for, except any that an order of spins or orbitals brings, so the crystal may be unstable against one.", "Through its 4 O and 2 Cl, V1 shares edges with 6 V, and corners with 2 V (V–O–V 147°). Through its 4 O and 2 Br, V2 shares edges with 6 V, and corners with 2 V (V–O–V 147°).", "The strongest bonds, judged by their lengths, form layers, and the shortest contact between those is Br–Cl at 3.76 Å.", "The formation energy is relative to V's fitted energy, O₂'s fitted energy, solid Br₂ and Cl₂'s fitted energy.", "In its magnetic order, a distortion strains the crystal by up to 0.4%, which is averaged out in the structure that is given.", "Occupations of the d shells' natural orbitals, out of 1 for each spin, with U = 1 eV on V: V1, majority 0.99 × 2, 0.25 × 2, 0.15 and minority 0.21 × 2, 0.11, 0.08, 0.06; V2, majority 0.99 × 2, 0.26, 0.25, 0.15 and minority 0.22, 0.21, 0.11, 0.08, 0.07.", "The electrons with a U may settle in several states, and this is the lowest that a search found in this cell."]}, "run_times": {"relaxation_and_ground_state": ["The learned potential PET-OMat, first guess at the structure, which DFT may not use (6 atoms): 10 s on 4 vCPUs (Intel Xeon).", "r²SCAN+U+rVV10 single point, 18 runs: from 6 s (6 atoms, 120 k-points, light settings) to 26 s (12 atoms, 60 k-points, spin-polarised, light settings) on 4 vCPUs, summing to 4.5 min.", "r²SCAN+U+rVV10 single point, 5 runs (spin-polarised, light settings): from 8 s (24 atoms, 36 k-points) to 45 s (12 atoms, 75 k-points) on 16 vCPUs, summing to 95 s.", "r²SCAN+U+rVV10 search for the lowest filling of the orbitals, 3 runs (spin-polarised, light settings): from 21 s (12 atoms, 12 k-points) to 59 s (6 atoms, 30 k-points) on 4 vCPUs (Intel Xeon), summing to 2.3 min.", "r²SCAN+U+rVV10 relaxation, 5 runs (spin-polarised): from 9 s (6 atoms, 384 k-points, 2 steps) to 14 s (6 atoms, 168 k-points, 8 steps) on 16 vCPUs, summing to 57 s.", "r²SCAN+U+rVV10 relaxation (6 atoms, 80 k-points, spin-polarised, 5 steps): 25 s on 4 vCPUs (Intel Xeon).", "r²SCAN+U+rVV10 single point with band energies, 3 runs (12 atoms, 192 k-points, spin-polarised): from 8 s (bands at 25 k-points) to 57 s (bands at 87 k-points) on 16 vCPUs, summing to 76 s.", "Together these used 90 vCPU-minutes."]}}